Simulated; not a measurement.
{"step": "Si• + HCl → Si–Cl + H", "site": "a dangling bond on Si, backed by two Si and one O", "place": "0.6 Å into the Si from interface 1, the upper (001) face of Si under Al₂O₃", "stack": "Al₂O₃ on Si(001)", "series": ["a molecule that passivates one dangling bond and frees an H atom (at H114, a dangling bond on Si, backed by two Si and one O) in a stack of Al₂O₃ on Si(001), by the molecule", "the step X• + HCl → X–Cl + H (X is the site's own atom), at the dangling bonds in a stack of Al₂O₃ on Si(001)"], "model": "The clean cell has 255 atoms and is 10.9 × 10.9 Å in the plane. It repeats 17 Å of Si and 15 Å of amorphous Al₂O₃, with no vacuum. The cell is a periodic stack of 17 Å of Si(001), at its own r²SCAN lattice in the plane, and 15 Å of amorphous Al₂O₃, of about 3.2 g/cm³. The channel's two faces have 24 Si–O and 4 Si–H bonds, and 2 Si–Si between their own atoms. The film has just enough oxygen to close every shell. The learned potentials NEP89 and PET-MAD melted the film and cooled it over about 110 ps, with restraints that kept the faces' chosen bonds, the layers and a small dipole, and kept it from crystallising. It was chosen from several such quenches for a clean gap and a weak field in the channel, in r²SCAN. r²SCAN made and undid 12 defects in it, to let it settle, and relaxed its atoms and its period. A real interface has many local structures, and this is only one model. The disorder of so small a cell leaves a built-in field of about 0.7 V/nm in the film, in HSE06, which shifts its levels with depth.", "method": "Plane-wave PAW DFT in our DFT code, with waves that fade out about a cutoff of 510 eV and end at 561, the one k-point (¼, ¼, ¼) and 0.01 eV of Gaussian smearing. A model of springs sketched routes for this step, with its possible partners and the sides from which they meet. A learned potential followed those, and proposed 3 routes. The meta-GGA r²SCAN took a single point at each one's top, and relaxed the ends of each, with all atoms free in a fixed lattice. It ran a climbing-image nudged elastic band of five inner images on 3 of them, and the one with about the lowest top is given, with a preference for the named bonds and for low ends. The values in the screened hybrid HSE06, the double range-separated hybrid HISS, the long-range corrected hybrid LC-ωPBE, r²SCAN+rVV10 and the GGA RPBE are single points on r²SCAN's structures. The periodic images of each stage's fitted dipole are removed by this study's own model of layered dielectrics. Every functional's start, top and end were solved with a search for lower electronic states. This is one step at one site of one model, and another mechanism can be lower. The energies have no vibrations, tunnelling or temperature.", "known_errors": "Against 10 measured activation energies of H₂'s reaction with dangling bonds and of the H's loss, with zero-point terms, HSE06 was 0.35 eV off on average (16% of their size). That missed our marks, but beat predicting no change between like cases. The others' mean misses were: HISS 0.36 eV (17%), r²SCAN 0.39 eV (18%). At the Si and Ge of a channel, its barriers counted from H₂ in the gas were on average 0.33 eV too low (21%), and its energies to free an H atom 0.48 eV too high (18%). Some of the measured barriers count from H₂ dissolved in the oxide, which could move that first error by 0.1 eV (6%) either way. Those are all in Si, SiGe, SiC or SiO₂, and no other material's, passivant's or step's energy was checked. In 162 cases drawn at random, a wider search from another seed found a top over 0.1 eV lower in r²SCAN for 11, by up to 1.05 eV (65% of its barrier). In 124 cases, VASP's r²SCAN barrier on the same structures differed by 0.01 eV on average (0.9%). A site alone was relaxed once from the clean stack's structure, with no search for lower forms. ", "notes": ["In r²SCAN the H that is given off ends bonded to Si89 and Si98, and not as a free atom.", "The hybrids' values are single points on r²SCAN's path.", "In r²SCAN another route's end, with the products placed otherwise, lies 0.80 eV under this one's, so the barrier from there is that much higher.", "In HSE06, HISS, LC-ωPBE, r²SCAN, r²SCAN+rVV10 and RPBE the top has an electron in the stack's own bands, or on atoms further from the site. Its energy then may depend on this thin cell, so no barrier or reaction energy uses it.", "In RPBE the end has an electron in the stack's own bands, or on atoms further from the site. Its energy then may depend on this thin cell, so no barrier or reaction energy uses it."], "conventions": "The reaction energy is the end's less the start's. Each is this route's own local minimum, with the reactants or the products side by side, and their lowest form can lie well under it. Atoms keep their numbers in the clean stack, but for added ones and the site's own H, which follow those, and z runs across the layers. Each near atom is given in one periodic image, so a bond may cross the cell's edge. An IAO charge is an atom's charge in our DFT code's intrinsic atomic orbitals.", "bonds_in_r²SCAN": {"broken": ["Si89–Si98", "Cl256–H257"], "formed": ["Si89–H257", "Si98–H257", "Si103–Cl256"]}, "reaction_energy_eV": {"HSE06": -0.72, "HISS": -0.82, "LC-ωPBE": -0.79, "r²SCAN": -0.85, "r²SCAN+rVV10": -0.84}, "eV over the neutral dangling bond alone and HCl in the gas": {"start": {"HSE06": 1.2, "HISS": 1.27, "LC-ωPBE": 1.46, "r²SCAN": 1.03, "r²SCAN+rVV10": 0.73, "RPBE": 1.68}, "end": {"HSE06": 0.48, "HISS": 0.45, "LC-ωPBE": 0.67, "r²SCAN": 0.18, "r²SCAN+rVV10": -0.11}}, "eV over the neutral passivated site alone and a free H atom": {"start": {"HSE06": 0.12, "HISS": 0.31, "LC-ωPBE": 0.56, "r²SCAN": 0.04, "r²SCAN+rVV10": -0.03, "RPBE": 0.0}, "end": {"HSE06": -0.6, "HISS": -0.51, "LC-ωPBE": -0.23, "r²SCAN": -0.81, "r²SCAN+rVV10": -0.87}}, "reaction_energy_between_the_separated_parts_eV": {"HSE06": 1.08, "HISS": 0.96, "LC-ωPBE": 0.9, "r²SCAN": 1.0, "r²SCAN+rVV10": 0.76, "RPBE": 1.68}, "agreement_of_the_functionals": {"all_give_the_reaction_energy_one_sign": true}, "paths": {"r²SCAN": {"distance_along_it_angstrom": [0.0, 0.51, 0.95, 1.55, 2.13, 2.69, 3.21], "uncorrected_energy_eV": [0.0, 0.03, 0.09, -0.54, -0.67, -0.81, -0.86], "lengths_angstrom": {"Si89–Si98": [2.38, 2.39, 2.41, 2.47, 2.68, 3.01, 3.17], "Si89–H257": [2.53, 2.34, 2.02, 1.55, 1.53, 1.54, 1.6], "Si98–H257": [2.69, 2.67, 2.48, 2.3, 1.94, 1.77, 1.66], "Si103–Cl256": [2.83, 2.53, 2.35, 2.08, 2.08, 2.09, 2.1], "Cl256–H257": [1.3, 1.33, 1.45, 2.12, 2.37, 2.65, 2.91]}}}, "hydrogen's_vibrations_in_r²SCAN": {"moving_atoms_with_all_others_held": ["H257"], "harmonic_modes_per_cm": {"start": [367, 506, 2593], "top": ["426i", 541, 910], "end": [593, 674, 1656]}, "zero_point_energy_to_add_eV": {"barrier": {"H": -0.125, "D": -0.088}, "reverse_barrier": {"H": -0.091, "D": -0.065}, "reaction_energy": {"H": -0.034, "D": -0.024}}}, "electrons_in_HSE06": {"gap of Si, eV": 1.13, "start": {"iao_charges": {"Cl256": -0.05, "H257": 0.18, "Si103": 0.61}, "hirshfeld_spins": {"Si103": 0.25, "Si88": 0.05, "Si92": 0.05, "Si93": 0.05}, "localised orbitals over the valence edge of Si": [{"eV": 0.77, "spin": "up", "filling": 1.0, "largest_shares": {"Si103": 0.24, "Si88": 0.05, "Si92": 0.05, "Si93": 0.05}}]}, "top": {"iao_charges": {"Cl256": 0.0, "H257": 0.16, "Si103": 0.78}, "hirshfeld_spins": {"Si98": 0.06, "Si103": 0.05, "Si97": 0.04, "Si89": 0.03}}, "end": {"iao_charges": {"Cl256": -0.26, "H257": -0.12, "Si103": 0.82}, "hirshfeld_spins": {"Si98": 0.19, "Si89": 0.13, "Si90": 0.05, "Si97": 0.04}, "localised orbitals over the valence edge of Si": [{"eV": 0.94, "spin": "up", "filling": 1.0, "largest_shares": {"Si98": 0.16, "Si89": 0.1, "H257": 0.07, "Si90": 0.04}}]}}, "ends_in_r²SCAN": {"start": [{"atom": "Cl256", "bonds_angstrom": {"H257": 1.301}}, {"atom": "H257", "bonds_angstrom": {"Cl256": 1.301}}, {"atom": "Si103", "bonds_angstrom": {"O106": 1.651, "Si93": 2.287, "Si92": 2.311}, "bond_angles_degrees": [115.5, 120.9, 123.5]}], "end": [{"atom": "Cl256", "bonds_angstrom": {"Si103": 2.096}}, {"atom": "H257", "bonds_angstrom": {"Si89": 1.601, "Si98": 1.659}, "bond_angles_degrees": [153.3]}, {"atom": "Si103", "bonds_angstrom": {"O106": 1.661, "Cl256": 2.096, "Si93": 2.304, "Si92": 2.308}, "bond_angles_degrees": [92.7, 101.1, 108.2, 114.2, 119.1, 120.8]}]}, "near_atoms_in_r²SCAN_angstrom": {"start": {"H257": [0.61, -0.11, -0.18], "Cl256": [1.14, -0.05, 1.01], "Si89": [-1.73, -0.29, -1.13], "Si98": [-1.04, -2.21, 0.1], "Si84": [-0.31, 1.05, -2.47], "O109": [-1.05, -2.1, 1.76], "Si99": [-2.61, 1.35, 0.27], "Si103": [2.94, 1.67, -0.34], "Si92": [1.0, 2.55, -1.23], "O105": [-1.55, 2.55, 0.68], "O110": [-2.7, 0.59, 1.72], "Si90": [0.94, -3.0, -0.89], "O238": [-0.78, 0.18, 3.3], "Al153": [-2.2, -0.82, 2.8], "Si85": [2.32, -1.62, -2.3], "Si93": [3.83, -0.34, -0.98], "O233": [2.14, 0.32, 3.35], "Al219": [0.69, 0.0, 4.18], "Si81": [-3.19, -1.54, -2.45], "O106": [3.75, 2.44, 0.87], "Si97": [-2.7, -3.91, -0.06], "Si87": [2.41, 3.97, -2.39], "Si88": [5.18, 1.11, -2.28], "Si79": [3.78, 2.5, -3.62], "Si104": [4.88, 3.67, 0.57]}, "top, those over 0.1 Å from the start": {"H257": [0.0, 0.0, 0.0], "Cl256": [1.07, 0.12, 0.96], "Si103": [2.65, 1.47, -0.14], "O106": [3.63, 2.39, 0.8], "Si104": [4.79, 3.61, 0.56]}, "end, those over 0.1 Å from the start": {"H257": [-1.11, -1.05, -0.4], "Cl256": [1.04, 0.36, 0.96], "Si89": [-1.84, 0.03, -1.32], "Si98": [-0.93, -2.57, 0.24], "Si84": [-0.3, 1.19, -2.58], "O109": [-0.93, -2.17, 1.84], "Si103": [2.54, 1.43, -0.04], "O105": [-1.6, 2.64, 0.71], "O238": [-0.69, 0.13, 3.28], "Al153": [-2.11, -0.87, 2.8], "O233": [2.32, 0.21, 3.45], "Al219": [0.79, -0.06, 4.16], "O106": [3.58, 2.37, 0.83], "Si97": [-2.78, -3.99, 0.02], "Si104": [4.73, 3.58, 0.58]}}, "other_routes_in_r²SCAN": ["Its top lies 0.06 eV over the given one's.", "Its top lies 0.10 eV over the given one's."], "run_times": ["r²SCAN relaxation in our DFT code (255 atoms): 63 s on 16 vCPUs (AMD EPYC).", "r²SCAN single point with a search for lower states in our DFT code, 6 runs (254 to 256 atoms): 123 to 260 s each on 16 vCPUs (AMD EPYC, Intel Xeon).", "sketches of the reaction's routes from a model of springs: 3 s on 2 vCPUs (Intel Xeon).", "searches for saddles and their ends with a learned potential, and not DFT (256 atoms): 70 s on one shared H100.", "r²SCAN single point in our DFT code, 3 runs (256 atoms): 59 to 157 s each on 16 vCPUs (AMD EPYC, Intel Xeon).", "r²SCAN relaxation of a reaction's end in our DFT code, 8 runs (254 to 256 atoms): 85 to 640 s each on 16 vCPUs (AMD EPYC, AMD EPYC 9755, Intel Xeon, Intel Xeon 6975P-C).", "r²SCAN elastic band in our DFT code, 3 runs (256 atoms): 2,575 to 6,295 s each on 16 vCPUs (AMD EPYC 9755, Intel Xeon).", "HSE06 single point with a search for lower states in our DFT code, 2 runs (255 to 256 atoms): 1,031 to 1,114 s each on 32 vCPUs (AMD EPYC 9755).", "HSE06 single point with a search for lower states in our DFT code, 4 runs (254 to 256 atoms): 32 to 38 s each on one H100.", "HISS single point with a search for lower states in our DFT code, 5 runs (254 to 256 atoms): 48 to 52 s each on one H100.", "HISS single point with a search for lower states in our DFT code (255 atoms): 1,279 s on 32 vCPUs (AMD EPYC 9755).", "RPBE single point with a search for lower states in our DFT code, 6 runs (254 to 256 atoms): 124 to 305 s each on 16 vCPUs (AMD EPYC, Intel Xeon).", "r²SCAN+rVV10 single point with a search for lower states in our DFT code, 6 runs (254 to 256 atoms): 87 to 371 s each on 16 vCPUs (AMD EPYC, Intel Xeon).", "LC-ωPBE single point with a search for lower states in our DFT code, 6 runs (254 to 256 atoms): 67 to 188 s each on one H100.", "r²SCAN displacements of hydrogen in our DFT code, 3 runs (256 atoms): 231 to 662 s each on 16 vCPUs (AMD EPYC, Intel Xeon)."]}